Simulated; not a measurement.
{"formula": "Cr2Am(P2O7)2", "space_group": "P-1", "property": "Bader charges", "method": {"name": "r²SCAN+U (U = 1 eV on Cr), with Bader's analysis of the density", "program": "our DFT code", "known_error": "In our tests on over 100 crystals, our DFT code's and VASP's mean charges of an element differed by 0.01 e in the median, and by about 0.3 e at most, in perchlorates, where our DFT code's match a calculation with all the electrons."}, "notes": ["Sites are numbered by element in the order of the structure's list, and are given only where an element's atoms differ by 0.05 e or more.", "A Bader charge is not an oxidation state: in a salt it's usually smaller, and in an alloy it also counts how the atoms share the space.", "Our own script averages the atoms' charges, and gives any maximum of the density on a bond between two like atoms of a non-metal or metalloid to those atoms.", "The values leave out spin–orbit coupling.", "The remaining notes are on the crystal's structure and ground state.", "Nearly all the compounds of Am from which the hull is built are copies of like elements' compounds, so a missing competing phase is likelier than usual.", "A partly filled 5f shell has several states in r²SCAN, and a calculation can end in one that is up to 0.1 eV per atom above the lowest, with another gap and another ranking of the magnetic orders. In our tests against measurement, r²SCAN bound trivalent americium too weakly, by about 0.8 eV for each Am atom, and tetravalent by 0.4. So it can make americium divalent where it really isn't.", "The ground state's moments on americium are the spins alone, without the orbital moments that spin–orbit coupling brings. In trivalent americium, the usual kind, the orbital moment cancels the spin, so americium may really have no moment.", "r²SCAN puts the filled 5f levels of americium too high and the empty ones too low, so the real gap may be much wider than r²SCAN's, as it was by 1.5 to 2 eV in our tests of three dioxides.", "The ground state's band edges weren't searched for again with spin–orbit coupling, so its gap with that may be too wide. The ground state's two gaps alone don't show whether spin–orbit coupling has inverted the bands.", "With spin–orbit coupling a gap in r²SCAN+U is usually too narrow, unless the bands are inverted, so it needn't be nearer the real one than the gap without.", "r²SCAN+U can choose the wrong magnetic order, or give one to a crystal that really has none."], "values": {"mean_charges_e": {"Cr": 1.99, "Am": 1.75, "P": 3.88, "O": -1.52}, "charges_of_unlike_sites_e": {"O1": -1.5, "O2": -1.51, "O3": -1.6, "O4": -1.51, "O5": -1.51, "O6": -1.5, "O7": -1.5}, "mean_basin_volumes_Å3": {"Cr": 7.6, "Am": 22.6, "P": 2.8, "O": 14.7}}, "structure": {"cell": {"a": 6.102, "b": 6.136, "c": 7.694, "alpha": 95.84, "beta": 102.16, "gamma": 106.31}, "sites": [["Cr", "2i", 0.3747, 0.6974, 0.2223], ["Am", "1a", 0, 0, 0], ["P", "2i", 0.179, 0.4565, 0.8045], ["P", "2i", 0.4739, 0.2493, 0.3346], ["O", "2i", 0.0724, 0.6979, 0.2735], ["O", "2i", 0.2059, 0.6446, 0.9607], ["O", "2i", 0.2627, 0.5891, 0.6499], ["O", "2i", 0.3012, 0.3643, 0.236], ["O", "2i", 0.3295, 0.2991, 0.8519], ["O", "2i", 0.4278, 0.0258, 0.2069], ["O", "2i", 0.4557, 0.2249, 0.5228]], "relaxed_in": "r²SCAN+U (U = 1 eV on Cr)", "starting_structure": "a guess, made by putting other elements into another crystal's structure, with its cell estimated from like compounds, by learned potentials and a fit to DFT's volumes"}, "ground_state": {"method": "r²SCAN+U", "program": "our DFT code", "energy_above_hull_meV_per_atom": 25, "magnetic_order": "antiferromagnetic"}, "notes_on_the_results": {"notes": ["The basins leave out 5% of the cell, where the density is under 0.001 electrons per bohr³."]}, "run_times": {"this_property": ["Our DFT code, r²SCAN+U single point with Bader charges (42 atoms, 72 k-points, spin-polarised): 2.1 min on 16 vCPUs (Intel Xeon)."]}}